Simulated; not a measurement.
{"formula": "SrPbHgO2Cl2", "space_group": "Cm", "property": "band gap", "method": {"name": "HSE06, without phonons or spin–orbit coupling, but for the values that name the coupling", "program": "dft", "known_error": "In our tests on ten halides of Tl or Pb, HSE06 without spin–orbit coupling missed the measured gap by 0.3 eV on average, either way."}, "notes": ["The change that spin–orbit coupling makes to the gap is from HSE06 made self-consistent with it.", "In our tests on five halides of Tl or Pb, HSE06's gap with the coupling was 0.4 to 1.0 eV narrower than the measured one.", "Coordinates of k are in the reciprocal axes of the conventional cell."], "structure": {"cell": {"a": 11.866, "b": 3.909, "c": 7.826, "beta": 121.72}, "sites": [["Sr", "2a", 0, 0, 0], ["Pb", "2a", 0.3686, 0, 0.5054], ["Hg", "2a", 0.1786, 0, 0.7295], ["O", "2a", 0.3675, 0, 0.8008], ["O", "2a", 0.9898, 0, 0.663], ["Cl", "2a", 0.5741, 0, 0.3447], ["Cl", "2a", 0.7264, 0, 0.0659]], "relaxed_in": "r²SCAN", "starting_structure": "a calculated one from the Open Quantum Materials Database"}, "values": {"band_gap_eV": 3.99, "gap_type": "indirect", "valence_top_at": "zone-boundary point k = (1, 0, 0)", "conduction_bottom_at": "zone-boundary point k = (0, 0, 0.5)", "least_direct_gap_eV": 4.09, "least_direct_gap_at": "zone-boundary point k = (0, 0, 0.5)", "band_gap_with_spin_orbit_eV": 3.75, "least_direct_gap_with_spin_orbit_eV": 3.86}, "ground_state": {"method": "r²SCAN", "program": "dft", "energy_above_hull_meV_per_atom": 0, "band_gap_eV": 3.24, "band_gap_with_spin_orbit_eV": 3.01, "magnetic_order": "none"}, "run_times": {"this_property": ["HSE06 single point with band energies, 2 runs (7 atoms, bands at 3 k-points): 12 s (30 k-points) and 15 s (36 k-points) on 16 vCPUs (Intel Xeon).", "HSE06+SOC single point with band energies (7 atoms, 30 k-points, bands at 3 k-points): 2.5 min on 16 vCPUs (Intel Xeon).", "Together these used 48 vCPU-minutes."]}}